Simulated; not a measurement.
{"material": "amorphous As₅Se₉₅", "family": "selector and phase-change alloys", "design": {"base": "Se", "second": "As", "second_percent": 5, "third": null, "third_percent": 0, "fourth": null, "fourth_percent": 0}, "nominal_atomic_percent": {"As": 5.0, "Se": 95.0}, "method": "One cell of this glass, which learned potentials quenched from the melt and DFT then relaxed. One cell's values scatter about the glass's. The melts were cooled under a load, which was chosen to bring six trial glasses near their measured densities. So fast a quench leaves more disorder than a real glass has, and the composition may really crystallise or unmix. VASP then calculated the cells in r²SCAN+rVV10 at one k-point, without spin. A cell counts as relaxed if no force is over 0.15 eV/Å. A learned potential proposes how the ions follow a strain or a field, and directions in which it slides are pinned. That can leave one cell's modulus a fifth too high. The moduli are Voigt's averages, an upper bound. Neighbours are counted within 0.4 Å of the sum of their covalent radii but not across four-membered rings, and their means are over the atoms. The mean bond length averages each kind of bond's median. The formation energy is from the elements' crystals and molecules, whose runs had their own cutoff and k-meshes, with no correction. The electrons' responses are plain r²SCAN's. The spectrum is of independent electrons on a finer mesh, with the empty bands raised by HSE06's shift. Tauc's line is fitted where α is 100,000 to 400,000 per cm. The index is at 1550 nm, from that spectrum alone. The index leaves out the defects' absorption, below the Tauc gap or under 0.25 eV in r²SCAN. A nearly gapless cell's index can be a fifth from the others'.", "check_against_measurements": {"summary": "Against measurements on chalcogenide films and glasses, this method's mean error, and its root-mean-square error in a change, were: density 3% low and 4% (32 cases, and 1 with no value); Young's modulus 14% low and 20% (32 cases); index 7% high and 11% (18 cases); dielectric constant κ 4% high and 24% (8 cases, and 2 with no value); Tauc gap 22% low and 29% (27 cases). Over amorphous materials of all sorts, they were 1% high and 2% for 50 bond lengths, and 1% high and 13% for 53 coordination numbers. Between like materials the Tauc gap did no better than predicting no change. There were too few cases to judge dielectric constant κ. No formation energy or thermal conductivity was compared.", "properties": {"density": {"bar": "met", "least_change_taken_as_resolved": "10%"}, "Young's modulus": {"bar": "missed, with an error in a change of 20%, against a bar of 13% and 44% for predicting no change", "least_change_taken_as_resolved": "22%"}, "refractive index": {"bar": "missed, with an error in a change of 11%, against a bar of 3.5% and 22% for predicting no change", "least_change_taken_as_resolved": "13%"}, "mean bond length": {"bar": "missed, with an error in a change of 2.7% among films, against a bar of 2% and 22% for predicting no change", "least_change_taken_as_resolved": "4%"}, "mean coordination number": {"bar": "missed, with an error in a change of 13% (15% among films), against a bar of 10% and 69% for predicting no change", "least_change_taken_as_resolved": "17%"}}, "failed": {"Tauc gap, between like materials": "an error in a change of 29%, against a bar of 9% and 24% for predicting no change"}}, "atoms_in_the_cell": {"As": 4, "Se": 93}, "density_g_per_cm3": 4.217, "youngs_modulus_gpa": 12.221, "mean_coordination": 2.041, "mean_bond_length_angstrom": 2.36, "formation_energy_ev_per_atom": 0.081, "refractive_index": 2.661, "tauc_gap_ev": 1.518, "bulk_modulus_gpa": 10.635, "shear_modulus_gpa": 4.67, "hse06_gap_between_levels_at_gamma_ev": 0.476, "failures": ["It gave no response to a field. Its gap in r²SCAN is under 0.25 eV, which is too narrow for a finite field."], "structure_from_the_learned_potential": {"cubic_cell_side_angstrom": 14.376, "positions_angstrom": {"As": [[0.536, 10.043, 8.126], [9.268, 4.282, 14.099], [0.773, 2.486, 11.577], [14.217, 13.132, 10.102]], "Se": [[2.168, 13.269, 4.509], [11.721, 4.226, 2.887], [4.089, 1.916, 2.05], [3.189, 5.0, 3.251], [4.868, 10.165, 9.334], [8.044, 14.34, 2.743], [1.995, 1.362, 4.848], [1.306, 2.459, 8.067], [3.25, 11.779, 9.804], [3.075, 5.355, 9.252], [12.928, 4.305, 9.336], [1.72, 6.117, 1.692], [8.97, 13.892, 7.145], [5.082, 2.22, 7.914], [4.976, 0.696, 12.267], [5.648, 10.62, 3.997], [3.064, 7.521, 6.138], [5.667, 4.787, 0.368], [8.132, 9.943, 14.287], [2.741, 3.333, 12.723], [1.089, 13.052, 2.498], [14.095, 10.199, 5.878], [6.238, 3.434, 4.419], [9.493, 11.832, 0.457], [2.041, 11.873, 7.782], [3.23, 0.842, 7.981], [5.327, 12.785, 6.973], [11.654, 7.769, 12.991], [3.977, 8.784, 1.719], [8.215, 7.172, 11.496], [13.133, 11.114, 9.371], [6.057, 13.856, 10.635], [12.487, 10.917, 2.781], [9.29, 12.279, 2.726], [3.566, 9.252, 13.801], [8.453, 3.882, 10.122], [6.707, 14.307, 0.824], [6.99, 8.989, 5.03], [8.33, 0.037, 10.624], [4.307, 6.737, 4.282], [3.671, 6.538, 11.229], [6.164, 1.64, 5.856], [6.444, 12.608, 4.935], [4.387, 2.79, 11.176], [12.847, 13.144, 12.093], [10.411, 6.341, 11.576], [10.27, 2.829, 12.45], [14.265, 10.263, 12.132], [12.073, 7.712, 8.183], [14.13, 0.82, 7.12], [9.819, 0.681, 13.306], [7.629, 6.3, 2.485], [8.2, 4.679, 5.037], [10.768, 7.156, 6.279], [8.522, 8.228, 3.404], [9.73, 2.854, 5.183], [6.784, 10.558, 12.515], [6.634, 11.481, 8.443], [13.713, 6.063, 8.025], [9.303, 2.744, 1.624], [14.112, 4.642, 11.364], [2.176, 9.649, 2.866], [2.558, 8.495, 10.761], [1.989, 2.247, 1.232], [7.09, 3.793, 13.163], [6.415, 7.0, 0.473], [13.25, 5.195, 4.413], [8.069, 6.733, 7.852], [0.467, 10.393, 0.042], [12.485, 10.665, 0.493], [0.525, 2.021, 3.269], [8.038, 8.435, 9.555], [13.186, 13.184, 2.992], [12.307, 7.342, 4.548], [10.934, 1.198, 0.97], [13.775, 2.028, 13.473], [10.463, 10.665, 6.913], [12.866, 0.489, 9.048], [4.552, 13.98, 1.634], [10.285, 13.954, 5.27], [9.1, 1.995, 8.828], [10.681, 3.147, 7.258], [4.433, 6.636, 7.826], [6.847, 4.994, 8.78], [1.754, 4.07, 6.572], [0.337, 8.054, 11.517], [10.0, 12.245, 8.555], [12.423, 5.01, 0.795], [11.294, 7.133, 0.811], [14.333, 14.122, 13.618], [12.278, 11.771, 5.855], [4.712, 11.259, 13.37], [0.751, 7.645, 3.044]]}}, "structure_relaxed_by_dft": {"cubic_cell_side_angstrom": 14.439, "positions_angstrom": {"As": [[0.826, 9.981, 8.266], [9.183, 4.166, 0.159], [0.65, 2.222, 11.274], [13.995, 13.037, 9.888]], "Se": [[1.929, 13.447, 4.556], [12.166, 4.27, 2.293], [3.568, 2.101, 1.893], [2.967, 5.1, 3.269], [4.928, 10.244, 9.58], [7.274, 14.208, 3.025], [1.889, 1.458, 4.931], [1.215, 2.57, 8.229], [3.436, 11.974, 9.871], [2.972, 5.288, 9.204], [13.049, 4.403, 9.276], [2.044, 6.619, 1.618], [9.498, 14.126, 6.484], [4.88, 2.173, 7.932], [5.734, 1.014, 12.215], [5.894, 9.354, 5.564], [2.856, 7.498, 6.083], [5.958, 5.305, 1.173], [8.468, 10.255, 14.084], [2.544, 2.653, 12.734], [1.162, 13.322, 2.386], [0.162, 9.91, 5.916], [5.857, 3.072, 4.297], [9.373, 11.969, 0.955], [2.215, 11.886, 7.837], [2.999, 0.858, 8.166], [6.055, 12.79, 7.109], [11.845, 7.565, 12.439], [4.469, 9.267, 2.169], [8.05, 7.164, 11.952], [13.168, 10.961, 9.034], [6.477, 14.152, 10.406], [12.738, 11.095, 2.685], [7.859, 11.95, 2.829], [4.034, 9.271, 14.239], [7.754, 3.771, 10.277], [6.234, 0.243, 0.966], [8.203, 8.77, 5.505], [8.713, 0.218, 10.249], [4.335, 6.515, 4.471], [4.039, 6.36, 11.217], [5.865, 1.41, 5.911], [5.57, 11.544, 5.022], [4.455, 2.862, 11.4], [12.708, 12.887, 11.918], [10.131, 6.091, 11.793], [10.112, 2.771, 12.867], [14.407, 9.974, 12.042], [12.106, 7.666, 8.046], [13.191, 1.017, 6.999], [9.67, 0.593, 13.685], [9.066, 7.151, 2.064], [7.572, 4.588, 4.958], [10.85, 6.762, 6.258], [9.098, 9.099, 3.347], [9.44, 3.172, 5.168], [6.913, 11.082, 12.546], [6.902, 11.251, 8.539], [13.919, 6.178, 8.003], [8.981, 2.534, 1.984], [14.207, 4.484, 11.323], [2.541, 10.069, 3.058], [2.972, 8.416, 11.342], [1.444, 2.681, 1.431], [6.889, 4.034, 13.859], [7.015, 7.372, 0.878], [13.383, 5.239, 4.078], [8.19, 6.75, 8.315], [0.294, 10.581, 14.296], [12.401, 10.628, 0.401], [0.206, 2.143, 3.615], [7.928, 8.409, 9.962], [13.266, 13.393, 2.59], [12.129, 7.218, 4.351], [10.64, 1.007, 1.334], [13.622, 1.726, 13.116], [10.928, 10.847, 5.901], [12.436, 0.316, 9.074], [3.967, 14.236, 1.166], [11.495, 0.083, 5.414], [8.454, 2.158, 8.614], [10.07, 3.503, 7.403], [3.948, 7.179, 8.083], [6.544, 5.17, 8.838], [1.925, 4.218, 6.813], [0.718, 7.767, 11.826], [10.065, 12.074, 7.644], [13.179, 4.973, 0.314], [12.448, 7.253, 0.249], [14.26, 13.907, 13.338], [13.152, 11.732, 5.705], [4.824, 11.384, 13.591], [0.985, 8.103, 2.96]]}}, "run_times": ["melt and quench on a learned NEP in LAMMPS, and an anneal on PET-MAD-S 1.6, 6 runs (97 to 101 atoms): 695 to 1,061 s each on 4 vCPUs (AMD EPYC, Intel Xeon).", "r²SCAN+rVV10 relaxation in VASP, 6 runs (97 to 101 atoms): 593 to 2,149 s each on 16 vCPUs (AMD EPYC, Intel Xeon).", "r²SCAN response to a field in VASP, with no result: 86 s on 16 vCPUs (AMD EPYC).", "r²SCAN+rVV10 elastic constants in VASP, 6 runs (97 to 101 atoms): 601 to 984 s each on 16 vCPUs (AMD EPYC, Intel Xeon).", "HSE06 levels in VASP, 4 runs (97 to 101 atoms): 162 to 250 s each on 16 vCPUs (AMD EPYC).", "r²SCAN optical spectrum in VASP, 4 runs (97 to 101 atoms): 402 to 735 s each on 16 vCPUs (AMD EPYC, Intel Xeon).", "r²SCAN response to a field in VASP, 3 runs (97 to 101 atoms): 1,204 to 2,682 s each on 16 vCPUs (AMD EPYC, Intel Xeon).", "r²SCAN+rVV10 force constants in VASP, with no result: 248 s on 16 vCPUs (AMD EPYC).", "r²SCAN+rVV10 force constants in VASP, 2 runs (97 to 101 atoms): 456 to 693 s each on 16 vCPUs (AMD EPYC)."]}